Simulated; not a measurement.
{"formula": "ZnTe", "space_group": "F-43m", "property": "a dopant's or impurity's charge states, levels and formation energy", "of": {"defect": "Pb on Zn's site"}, "series": ["Guests on Zn's site in ZnTe (F-43m)", "Pb on Zn's site in different crystals"], "results": {"r²SCAN+rVV10": {"method": {"name": "r²SCAN+rVV10 supercell at one k-point, searched from several starting structures in PBEsol, corrected for its size, and set against HSE06's band edges, with the energies of the states that are stable or nearly so from a larger supercell of 128 atoms", "program": "VASP 6.6.1 for the supercells and the alignment of the band edges, and our DFT code for the host's permittivities, gap in HSE06 and competing phases, with our own scripts for the search, the relaxations and the size correction", "known_error": "As it's run here, against 16 measured levels of s and p elements on a site (12 in Si or Ge), this method was 0.09 eV off on average, or 7% of the gap (34% at worst), where guessing mid-gap is 31% off. That passed our mark. It gave no value for 2 more. The tests of the method as it's run here weren't blind: the calculation, and our rules for which values count, were refined after results on those cases had been seen, though nothing was fitted to them. Formation energies were checked only for 8 interstitial 3d metals in Si, and were 0.43 eV (16%) from measured ones on average, and mostly too low.", "formation_energies": "They are VASP's, all shifted by under 0.01 eV, which is our DFT code's difference from it on single points at a charge of 0, each with its own elements. That is because VASP's PAW files here are lighter."}, "values": {"host_band_gap_in_HSE06_eV": 2.32, "stable_charges": [2, 1, 0], "transition_levels": [{"charges": "+2/+1", "above_valence_band_eV": 0.1, "below_conduction_band_eV": 2.22}, {"charges": "+1/0", "above_valence_band_eV": 0.68, "below_conduction_band_eV": 1.65}], "formation_energy_with_fermi_level_at_valence_band_top_eV": {"+2": 0.72, "+1": 0.82, "0": 1.5, "-1": 4.04, "-2": 6.48}, "formation_energy_with_fermi_level_in_mid_gap_eV": 1.5, "growth_for_these_energies": {"favours_the_defect": "most", "chemical_potentials_from_elements_at_0_K_eV": {"Pb": -0.97, "Zn": -1.07}, "in_equilibrium_with": ["solid PbTe from the Materials Project"]}, "unpaired_electrons": {"+2": 0, "+1": 1, "0": 0}, "capture_of_a_carrier": {"charge_before": 1, "captures": "electron", "zero_phonon_line_eV": 1.65, "relaxation_energy_eV": 0.21, "mean_phonon_energy_meV": 16, "huang_rhys_factor": null, "classical_barrier_to_nonradiative_capture_eV": 2.46, "emission_peak_if_radiative_eV": 1.44, "emission_width_at_300_K_eV": 0.25}, "further_charges_may_be_stable": true}, "bader_charges": {"method": "Bader's partition of r²SCAN+rVV10's density in our DFT code, on VASP's structures and spins, in units of e. They are usually much smaller than formal charges.", "by_the_cell's_charge": {"+2": {"guest": 0.65, "atom_that_it_replaces": 0.6, "nearest_neighbours": [{"element": "Te", "count": 4, "mean_charge": -0.42, "in_the_perfect_crystal": -0.6}]}, "+1": {"guest": 0.65, "atom_that_it_replaces": 0.6, "nearest_neighbours": [{"element": "Te", "count": 4, "mean_charge": -0.52, "in_the_perfect_crystal": -0.6}]}, "0": {"guest": 0.66, "atom_that_it_replaces": 0.6, "nearest_neighbours": [{"element": "Te", "count": 4, "mean_charge": -0.62, "in_the_perfect_crystal": -0.6}]}}}, "second_code": {"method": "Our DFT code repeated the stable states in r²SCAN+rVV10 as single points on VASP's structures and spins, with its own PAW files and its own energies of the elements. It then searched each for a lower electronic state, with the spin free and the atoms held. The structures, the band edges, any change in a larger supercell and any hydrogen-like estimate are taken from the first calculation, so those aren't checked.", "levels_above_valence_band": {"(+2/+1)": {"VASP_eV": 0.1, "dft_eV": 0.12, "difference_as_percent_of_the_gap": 0.7}, "(+1/0)": {"VASP_eV": 0.68, "dft_eV": 0.68, "difference_as_percent_of_the_gap": 0.4}}, "formation_energy_from_the_elements_in_mid_gap": {"VASP_eV": 1.59, "dft_eV": 1.59, "difference_as_percent": 0.1}, "search_by_charge": {"+2": "It found no state more than 0.05 eV lower.", "+1": "It found no state more than 0.05 eV lower.", "0": "It found no state more than 0.05 eV lower."}}, "g0w0": {"method": "Our DFT code ran G₀W₀ from r²SCAN, without spin–orbit coupling, on the host's own cell, with a k-mesh of 4×4×4, and on the defect's closed shells, with the supercell's 54 sites and one k-point. A closed shell's quasiparticle gives the level with the atoms held, and our own code corrects that for the cell's size, taking its charge as a point. VASP's energy of the relaxation that follows is added where an electron leaves, and subtracted where one arrives. A level that takes several electrons at once is the mean of its steps. These levels weren't converged in the cell's size or checked against measurements, and a d or f level can depend strongly on the functional from which G₀W₀ starts.", "host's_gap_eV": 2.53, "levels": {"(+2/+1)": {"r²SCAN+rVV10's_level_as_percent_of_HSE06's_gap": 4, "G₀W₀'s_level_above_its_valence_band_eV": 0.21, "as_percent_of_its_gap": 8, "steps": [{"from_charge": 2, "to_charge": 1, "G₀W₀'s_level_with_the_atoms_held_eV": 0.5, "r²SCAN+rVV10's_relaxation_energy_eV": 0.24, "change_in_a_larger_supercell_eV": -0.06}]}, "(+1/0)": {"r²SCAN+rVV10's_level_as_percent_of_HSE06's_gap": 29, "G₀W₀'s_level_above_its_valence_band_eV": 0.77, "as_percent_of_its_gap": 30, "steps": [{"from_charge": 0, "to_charge": 1, "G₀W₀'s_level_with_the_atoms_held_eV": 0.55, "r²SCAN+rVV10's_relaxation_energy_eV": 0.26, "change_in_a_larger_supercell_eV": -0.05}]}}}}, "HSE06": {"method": {"name": "HSE06 supercell at one k-point, with the atoms relaxed from where r²SCAN+rVV10 left them after a search in PBEsol, and also from where the other hybrid did, and corrected for its size, with r²SCAN+rVV10's changes of energy in a larger supercell of 128 atoms", "program": "Our DFT code, after the semilocal runs in VASP 6.6.1, with our own scripts for the search, the relaxations and the size correction", "known_error": "As it's run here, against 18 measured levels of s and p elements on a site (13 in Si or Ge), this method was 0.08 eV off on average, or 9% of the gap (36% at worst), and mostly too high, where guessing mid-gap is 32% off. That passed our mark. The tests of the method as it's run here weren't blind: the calculation, and our rules for which values count, were refined after results on those cases had been seen, though nothing was fitted to them."}, "values": {"host_band_gap_eV": 2.32, "stable_charges": [2, 1, 0], "transition_levels": [{"charges": "+2/+1", "above_valence_band_eV": 0.17, "below_conduction_band_eV": 2.16}, {"charges": "+1/0", "above_valence_band_eV": 0.66, "below_conduction_band_eV": 1.67}], "capture_of_a_carrier": {"charge_before": 1, "captures": "electron", "zero_phonon_line_eV": 1.67, "relaxation_energy_eV": 0.25, "mean_phonon_energy_meV": 17, "huang_rhys_factor": null, "classical_barrier_to_nonradiative_capture_eV": 1.98, "emission_peak_if_radiative_eV": 1.42, "emission_width_at_300_K_eV": 0.27}, "further_charges_may_be_stable": true}}, "DD-RSH-CAM": {"method": {"name": "DD-RSH-CAM supercell at one k-point, with the atoms relaxed from where r²SCAN+rVV10 left them after a search in PBEsol, and also from where the other hybrid did, and corrected for its size, with r²SCAN+rVV10's changes of energy in a larger supercell of 128 atoms", "program": "Our DFT code, after the semilocal runs in VASP 6.6.1, with our own scripts for the search, the relaxations and the size correction", "known_error": "As it's run here, against 16 measured levels of s and p elements on a site (13 in Si or Ge), this method was 0.10 eV off on average, or 10% of the gap (42% at worst), and mostly too high, where guessing mid-gap is 31% off. That passed our mark. It gave no value for 2 more. The tests of the method as it's run here weren't blind: the calculation, and our rules for which values count, were refined after results on those cases had been seen, though nothing was fitted to them."}, "values": {"host_band_gap_eV": 2.81, "stable_charges": [2, 1, 0, -1, -2], "further_charges_may_be_stable": true, "transition_levels": [{"charges": "+2/+1", "above_valence_band_eV": 0.39, "below_conduction_band_eV": 2.41}, {"charges": "+1/0", "above_valence_band_eV": 0.85, "below_conduction_band_eV": 1.95}, {"charges": "0/-1", "above_valence_band_eV": 2.69, "below_conduction_band_eV": 0.12}, {"charges": "-1/-2", "above_valence_band_eV": 2.7, "below_conduction_band_eV": 0.11}], "capture_of_a_carrier": {"charge_before": 1, "captures": "electron", "zero_phonon_line_eV": 1.95, "relaxation_energy_eV": 0.28, "mean_phonon_energy_meV": 15, "huang_rhys_factor": null, "classical_barrier_to_nonradiative_capture_eV": 2.54, "emission_peak_if_radiative_eV": 1.68, "emission_width_at_300_K_eV": 0.29}}}}, "agreement": "The functionals r²SCAN+rVV10, HSE06 and DD-RSH-CAM agree that this defect can turn positive (a donor level), but not on whether it can also turn negative (an acceptor level): in r²SCAN+rVV10 and HSE06 it is stable at a charge of +2, +1 and 0; in DD-RSH-CAM at +2, +1, 0, −1 and −2. A level counts here however deep it is, and needn't dope the crystal. Further charges may be stable in each. Of the levels that can be compared, (+2/+1) differs most: r²SCAN+rVV10, HSE06 and DD-RSH-CAM put it 4%, 7% and 14% of the way up their gaps, and differ by 10% of the gap. These results aren't independent: the hybrids start from r²SCAN+rVV10's structures and spins, or from each other's, and try no other charge, and r²SCAN+rVV10 takes HSE06's band edges.", "formation_energy_from_the_elements_in_mid_gap": {"about": "The guest comes from its element at 0 K, and any atom that it replaces returns to its own, so no compound limits their chemical potentials. The Fermi level is in the middle of HSE06's gap, and each method has its own lowest charge there. The elements have r²SCAN's structures and magnetic orders in each method, but for weak moments and moves worth under 0.05 eV, and any change that r²SCAN found in a larger supercell is added in each. Unless it's noted otherwise, the r²SCAN and rev-vdW-DF2 values are VASP's, shifted by our DFT code's difference from it on single points in r²SCAN. The HSE06 value comes from the same code and supercells as its levels, with no dispersion forces. The rev-vdW-DF2 value comes from single points in VASP on r²SCAN's structures and spins, at each charge within 0.5 eV of the lowest in r²SCAN. HSE06's and rev-vdW-DF2's formation energies haven't been checked against measurements.", "r²SCAN+rVV10": {"program": "VASP, shifted towards our DFT code", "charge": 0, "energy_eV": 1.59}, "HSE06": {"program": "our DFT code", "charge": 0, "energy_eV": 1.9, "by_charge_with_fermi_level_at_valence_band_top_eV": {"+2": 1.08, "+1": 1.25, "0": 1.9}}, "rev-vdW-DF2": {"program": "VASP, shifted towards our DFT code", "charge": 0, "energy_eV": 1.64}, "agreement": {"on_the_sign": "they agree", "spread_eV": 0.31, "spread_as_percent_of_the_mean_size": 18}}, "explaining_quantities": {"about": "These are for the first supercell, and the charges that came out stable, except those whose energy is only an estimate. Each functional relaxes from the last one's structure, and stops once it's predicted to gain under 8 meV more (16 in r²SCAN, after its first step), so distances may be a few hundredths of an Å off its own minimum, or still the last one's. One k-point can split bonds that should be equal, by as much as 6% for a soft centre in a narrow gap, and so a splitting of that size doesn't show a real distortion. A guest's move off its site may be false too. Orbitals are Kohn–Sham ones at the supercell's one k-point, which misses the band edges, and count from that functional's own valence-band top with no correction for the cell's charge, so they aren't transition levels. The nearest atoms needn't all be bonded.", "host_band_edges_on_r²SCAN+rVV10's_structure_with_the_mean_potentials_aligned": {"r²SCAN+rVV10": {"valence_band_top_eV": 0.0, "conduction_band_bottom_eV": 1.84}, "HSE06": {"valence_band_top_eV": -0.28, "conduction_band_bottom_eV": 2.05}}, "host_static_permittivity_in_r²SCAN_principal_values": [10.3, 10.3, 10.3], "r²SCAN+rVV10": {"moments_and_shares": "within VASP's atomic spheres", "nearest_atoms_of_the_replaced_atom_Å": {"Te": [2.63, 2.63, 2.64, 2.64]}, "by_charge": {"+2": {"nearest_atoms_Å": {"Te": [2.85, 2.85, 2.85, 2.85]}, "guest_off_its_site_Å": 0.12, "largest_move_of_a_host_atom_Å": 0.3, "the_cell's_moment_μB": 0, "highest_filled_orbital": {"eV": -0.16, "percent_on_the_guest": 0}, "lowest_empty_orbital": {"eV": 0.37, "percent_on_the_guest": 21}}, "+1": {"no_atom_moved_in_this_functional": true, "nearest_atoms_Å": {"Te": [2.94, 2.94, 2.95, 2.95]}, "guest_off_its_site_Å": 0.1, "largest_move_of_a_host_atom_Å": 0.39, "the_cell's_moment_μB": 1, "moment_on_the_guest_μB": 0.08, "highest_filled_orbital": {"eV": 0.27, "percent_on_the_guest": 18}, "lowest_empty_orbital": {"eV": 0.64, "percent_on_the_guest": 20}}, "0": {"no_atom_moved_in_this_functional": true, "nearest_atoms_Å": {"Te": [2.98, 2.99, 2.99, 3.01]}, "guest_off_its_site_Å": 0.35, "largest_move_of_a_host_atom_Å": 0.6, "the_cell's_moment_μB": 0, "highest_filled_orbital": {"eV": 0.49, "percent_on_the_guest": 18}, "lowest_empty_orbital": {"eV": 2.52, "percent_on_the_guest": 11}}}}, "HSE06": {"moments_and_shares": "Hirshfeld's and Voronoi's, in our DFT code", "nearest_atoms_of_the_replaced_atom_Å": {"Te": [2.63, 2.63, 2.64, 2.64]}, "by_charge": {"+2": {"nearest_atoms_Å": {"Te": [2.84, 2.85, 2.85, 2.86]}, "guest_off_its_site_Å": 0.12, "largest_move_of_a_host_atom_Å": 0.31, "the_cell's_moment_μB": 0, "highest_filled_orbital": {"eV": -0.2, "percent_on_the_guest": 0}, "lowest_empty_orbital": {"eV": 0.86, "percent_on_the_guest": 15}}, "+1": {"nearest_atoms_Å": {"Te": [2.92, 2.92, 2.93, 2.93]}, "guest_off_its_site_Å": 0.09, "largest_move_of_a_host_atom_Å": 0.36, "the_cell's_moment_μB": 1, "moment_on_the_guest_μB": 0.1, "highest_filled_orbital": {"eV": 0.43, "percent_on_the_guest": 14}, "lowest_empty_orbital": {"eV": 1.09, "percent_on_the_guest": 14}}, "0": {"nearest_atoms_Å": {"Te": [2.97, 2.98, 2.98, 2.99]}, "guest_off_its_site_Å": 0.35, "largest_move_of_a_host_atom_Å": 0.58, "the_cell's_moment_μB": 0, "highest_filled_orbital": {"eV": 0.57, "percent_on_the_guest": 14}, "lowest_empty_orbital": {"eV": 3.02, "percent_on_the_guest": 18}}}}, "DD-RSH-CAM": {"moments_and_shares": "Hirshfeld's and Voronoi's, in our DFT code", "nearest_atoms_of_the_replaced_atom_Å": {"Te": [2.63, 2.63, 2.64, 2.64]}, "by_charge": {"+2": {"nearest_atoms_Å": {"Te": [2.82, 2.82, 2.83, 2.83]}, "guest_off_its_site_Å": 0.12, "largest_move_of_a_host_atom_Å": 0.29, "the_cell's_moment_μB": 0, "highest_filled_orbital": {"eV": -0.21, "percent_on_the_guest": 0}, "lowest_empty_orbital": {"eV": 1.24, "percent_on_the_guest": 16}}, "+1": {"nearest_atoms_Å": {"Te": [2.92, 2.92, 2.93, 2.93]}, "guest_off_its_site_Å": 0.09, "largest_move_of_a_host_atom_Å": 0.36, "the_cell's_moment_μB": 1, "moment_on_the_guest_μB": 0.1, "highest_filled_orbital": {"eV": 0.52, "percent_on_the_guest": 14}, "lowest_empty_orbital": {"eV": 1.42, "percent_on_the_guest": 15}}, "0": {"nearest_atoms_Å": {"Te": [2.96, 2.97, 2.97, 2.98]}, "guest_off_its_site_Å": 0.39, "largest_move_of_a_host_atom_Å": 0.6, "the_cell's_moment_μB": 0, "highest_filled_orbital": {"eV": 0.67, "percent_on_the_guest": 14}, "lowest_empty_orbital": {"eV": 3.31, "percent_on_the_guest": 22}}, "-1": {"nearest_atoms_Å": {"Te": [2.96, 2.98, 3.03, 3.36], "Zn": [3.28, 3.46]}, "guest_off_its_site_Å": 1.28, "largest_move_of_a_host_atom_Å": 0.87, "the_cell's_moment_μB": 1, "moment_on_the_guest_μB": 0.41, "highest_filled_orbital": {"eV": 2.13, "percent_on_the_guest": 38}, "lowest_empty_orbital": {"eV": 3.16, "percent_on_the_guest": 27}}, "-2": {"nearest_atoms_Å": {"Zn": [2.69, 2.96], "Te": [2.95, 3.11, 3.13]}, "guest_off_its_site_Å": 1.47, "largest_move_of_a_host_atom_Å": 1.29, "the_cell's_moment_μB": 0, "highest_filled_orbital": {"eV": 1.44, "percent_on_the_guest": 22}, "lowest_empty_orbital": {"eV": 3.12, "percent_on_the_guest": 28}}}}}, "structure": {"host": {"relaxed_in": "r²SCAN+rVV10", "relaxed_by": "our DFT code", "cell": {"a": 6.081}, "sites": [["Zn", "4a", 0, 0, 0], ["Te", "4c", 0.25, 0.25, 0.25]], "starting_structure": "a measured one from the Crystallography Open Database"}, "defect_in_r²SCAN+rVV10": {"supercell_vectors_Å": [[9.122, 0.0, -9.122], [0.0, 9.122, -9.122], [9.122, 9.122, 0.0]], "the_16_nearest_atoms_from_the_guest_by_charge_Å": {"+2": [["Te", 1.69, 1.54, 1.7], ["Te", -1.61, -1.74, 1.58], ["Te", 1.58, -1.74, -1.61], ["Te", -1.71, 1.52, -1.71], ["Zn", 3.1, 3.0, -0.06], ["Zn", -0.07, 3.0, 3.11], ["Zn", -3.12, 2.99, 0.04], ["Zn", 0.04, 2.99, -3.13], ["Zn", 3.07, -0.07, -3.09], ["Zn", -3.09, -0.07, 3.07], ["Zn", 3.11, -0.23, 3.11], ["Zn", -3.12, -0.24, -3.12], ["Zn", 3.06, -3.2, 0.06], ["Zn", 0.07, -3.2, 3.06], ["Zn", -3.08, -3.2, -0.09], ["Zn", -0.1, -3.2, -3.09]], "+1": [["Te", -1.67, -1.76, 1.66], ["Te", 1.66, -1.76, -1.68], ["Te", -1.74, 1.63, -1.74], ["Te", 1.73, 1.64, 1.74], ["Zn", 3.1, 3.02, -0.05], ["Zn", -0.06, 3.01, 3.1], ["Zn", 0.04, 3.01, -3.12], ["Zn", -3.12, 3.01, 0.04], ["Zn", 3.08, -0.06, -3.1], ["Zn", -3.1, -0.06, 3.08], ["Zn", 3.09, -0.16, 3.09], ["Zn", -3.1, -0.16, -3.1], ["Zn", 3.06, -3.17, 0.04], ["Zn", 0.04, -3.17, 3.07], ["Zn", -3.08, -3.17, -0.05], ["Zn", -0.06, -3.17, -3.08]], "0": [["Te", 1.94, -1.38, -1.79], ["Te", -1.52, 1.99, -1.63], ["Te", -1.77, -1.47, 1.91], ["Te", 1.7, 1.91, 1.59], ["Zn", -2.99, -2.78, 0.02], ["Zn", 0.15, -2.75, -3.1], ["Zn", 0.12, -2.78, 3.12], ["Zn", -2.93, 0.32, -3.05], ["Zn", 3.24, -2.76, -0.02], ["Zn", -3.03, 0.41, 3.15], ["Zn", 3.16, 0.3, 3.04], ["Zn", -2.95, 3.4, 0.03], ["Zn", 3.25, 0.39, -3.13], ["Zn", 0.09, 3.37, 3.04], ["Zn", 0.16, 3.37, -3.06], ["Zn", 3.15, 3.35, -0.03]]}}}, "notes": {"on all the methods": ["Charges from +2 to −2 were calculated, in a supercell of 54 atoms whose images lie 12.9 Å apart. There, at one mean-value k-point, away from Γ, VASP relaxed 66 defect structures with PBEsol, and then, with r²SCAN+rVV10, the best at each charge that the defect held. A relaxation stops, often at its first step in the second functional, once it is predicted to gain under 4 meV more in the first or 8 meV in the second (16 after its first step), and that gain is counted. One that runs out of steps may have up to 50 meV left. The size correction (after Kumagai and Oba) uses a static permittivity of 10.3. Of the structures in PBEsol, 28 began from random distortions, at charges of +2, +1, 0, −1 and −2. Where PBEsol left other forms near the best there, the lowest few were relaxed in r²SCAN+rVV10 too. Last, seven in PBEsol began from the best structure of a nearby charge. That stage found no clearly lower state that is counted. Since the first supercell's size can decide between close structures, two more of them, at a charge of 0, were relaxed in r²SCAN+rVV10 in a larger one too. No clearly lower state came of that.", "Only the nearest neighbours are listed, so longer bonds may be left out.", "Every value leaves out spin–orbit coupling, which in r²SCAN+rVV10 narrows the host's gap by 0.27 eV (15%).", "The host was relaxed with its symmetry kept. On a coarser k-mesh that both codes took, VASP's gap with the supercell's PAW files differs from our DFT code's in HSE06 by −0.140 eV (−6.0%), and in DD-RSH-CAM by −0.109 eV (−3.9%). The conduction-band bottom is set by our DFT code's gap, so depths below it from VASP's cells would change by as much against VASP's own.", "DD-RSH-CAM's share of exact exchange comes from the electronic permittivity in r²SCAN, and wasn't made self-consistent. Fitted to the screening in the random-phase approximation on r²SCAN's bands, its inverse range is 1.19 Å⁻¹.", "The search can still miss a lower structure. In 91 settled defects of a random sample, twelve further random starting structures at each charge that they held lowered the least energy at some Fermi level by over 0.1 eV in 11, in r²SCAN's first supercell. The median of those falls was 0.4 eV (17% of the gap), and the largest 1.9 eV. Counting unstable charges too, 27 of 424 states fell by over 0.1 eV. This record's values include no such further random structures.", "To scale any error here, 0.1 eV is 4.3% of this crystal's gap in HSE06. The tests and other runs of ours that the methods' notes cite mostly used earlier builds of the programs."], "on r²SCAN+rVV10": ["Aligned by the mean electrostatic potential, HSE06's valence-band top lies 0.28 eV below r²SCAN+rVV10's, and its conduction-band bottom 0.21 eV above r²SCAN+rVV10's, whose gap is 1.84 eV with the supercell's settings. Unless it is said below, a deep level stays put while those edges move, so its depth changes by that edge's shift.", "With r²SCAN+rVV10, VASP also relaxed the states that are stable or nearly so in a larger supercell, of 128 atoms whose images lie 17.2 Å apart, and corrected them likewise. That changed their energies by +0.01 eV at +2, −0.05 eV at +1, −0.10 eV at 0, −0.07 eV at −1 and +0.15 eV at −2. The results include those changes, while the structures and the relaxation that follows a capture are the first cell's. Any other charge takes the change of the nearest one that was repeated. Counting from the valence-band top, the first cell alone gave (+2/+1) at 0.16 eV; (+1/0) at 0.72 eV.", "No negative state was found to be stable in the gap (though the crossing (0/−1) lies only 0.22 eV inside the conduction band).", "At a charge of +2, it has 4 Te at 2.85 Å, where Zn had 4 Te at 2.63 Å. At a charge of +1, with one unpaired electron and 85% of the atoms' spin on four Te and one Pb, it has 4 Te at 2.95 Å, where Zn had 4 Te at 2.63 Å. At a charge of 0, it has 4 Te at 2.99 Å, where Zn had 4 Te at 2.63 Å, and lies 0.3 Å off the site.", "At a charge of −2 it or the atoms near it can rearrange, but the best such structure that was found misses being stable by 0.33 eV where it comes nearest: it has 2 Zn at 2.68 to 2.78 Å and 3 Te at 2.90 to 3.20 Å, where Zn had 4 Te at 2.63 Å (of which 1 Te is now 3.36 Å away), and lies 1.3 Å off the site, and one Te atom has moved 1.3 Å away from the defect's site.", "At a charge of +1 the defect can capture an electron from the conduction-band bottom, which frees 1.65 eV. The atoms then move, by 9.1 amu^½ Å in mass-weighted distance, and give 0.21 eV to phonons, so the emission peaks at 1.44 eV. Of that relaxation, 0.05 eV is the correction for the cell's size, mostly for the ions' polarisation beyond it. The motion and its forces are only those within the cell. By the forces that set off that motion, the phonons' mean energy is 16 meV. That makes the band 0.14 eV wide at half its height in the cold, and 0.25 eV at 300 K. The two states' parabolas cross 2.5 eV up, which is the classical barrier to capture without light. Any error in HSE06's gap passes into these energies. Stiff modes rule the phonons' mean energy, and far softer ones the atoms' motion, so that Huang–Rhys factor can't be trusted. In our tests of an earlier version of this method in GaN, emission peaks were 0.15 to 0.9 eV too low, or 4 to 26% of its gap.", "Spin–orbit coupling is left out, and could move a level in the 6p shell of Pb by half an eV or more, though hardly one in its 6s shell. That near the valence-band top, and at so high a charge, (+2/+1) may not lie in the gap at all, given the error of the correction for the cell's size.", "The level (+2/+1) lies inside r²SCAN's own valence band, and would leave the gap if it moved with that edge to HSE06's.", "The search was cut short on the side of more negative charges, so one that isn't counted may be stable near the conduction band.", "The chemical potentials rest on energies at 0 K in r²SCAN+rVV10, by our DFT code, of the elements, the host and any competing phases, each relaxed within its symmetry and searched for lower magnetic states in small cells. Those phases were picked from lists of known and predicted crystals by earlier calculations and learned potentials' estimates, so one may have been missed. Unmeasured cells that seem to be only the host with a little of the guest weren't counted.", "The formation energy depends only on the difference between the two chemical potentials, and other pairs may give the same."], "on HSE06": ["Our DFT code then relaxed the perfect cell and six of the defect's structures in HSE06, on the same lattice but without dispersion forces. The perfect cell's atoms hardly moved. The valence-band top is the perfect cell's highest level, moved by HSE06's step from its k-point to the true top, and the gap of 2.3 eV is HSE06's by our DFT code.", "At each structure's end our DFT code searched for a lower electronic state, with the net spin free. The atoms were held in that search, so it can miss a state that is lower only once they have moved. For the states that count it found none more than 0.03 eV lower.", "At a charge of −2 the defect was also relaxed from the structure and spin that it has in DD-RSH-CAM, which gave no clearly lower state that it holds tightly.", "With r²SCAN+rVV10, VASP also relaxed the states that are stable or nearly so in a larger supercell, of 128 atoms whose images lie 17.2 Å apart, and corrected them likewise. That changed their energies by +0.01 eV at +2, −0.05 eV at +1, −0.10 eV at 0, −0.07 eV at −1 and +0.15 eV at −2. HSE06 wasn't run in that cell, and its energies at those charges are given the same changes. Any other charge takes the change of the nearest one that was repeated.", "As the Fermi level rises through the gap, the defect's charge goes from +2 to +1, then 0. (+2/+1) lies 0.17 eV above the valence-band top and 2.16 eV below the conduction-band bottom. (+1/0) lies 0.66 eV above the valence-band top and 1.67 eV below the conduction-band bottom. No negative state was found to be stable in the gap (though the crossing (0/−1) lies only 0.26 eV inside the conduction band).", "Counting from the valence-band top, the study from r²SCAN+rVV10's energies, in the same gap, has (+2/+1) at 0.10 eV; (+1/0) at 0.68 eV.", "At a charge of +2, it has 4 Te at 2.85 Å, where Zn had 4 Te at 2.63 Å. At a charge of +1, with one unpaired electron and 79% of the atoms' spin on four Te and one Pb, it has 4 Te at 2.93 Å, where Zn had 4 Te at 2.63 Å. At a charge of 0, it has 4 Te at 2.98 Å, where Zn had 4 Te at 2.63 Å, and lies 0.4 Å off the site.", "At a charge of −2 it can rearrange, but the best such structure that was found misses being stable by 0.44 eV where it comes nearest: it has 2 Zn at 2.69 to 2.80 Å and 3 Te at 2.90 to 3.17 Å, where Zn had 4 Te at 2.63 Å (of which 1 Te is now 3.37 Å away), and lies 1.3 Å off the site, and one Te atom has moved 1.3 Å away from the defect's site.", "The defect's own relaxation in HSE06 gained 0.00 eV at +2, 0.01 eV at +1, 0.01 eV at 0, 0.01 eV at −1 and 0.02 eV at −2.", "At a charge of +1 the defect can capture an electron from the conduction-band bottom, which frees 1.67 eV. The atoms then move, by 9.1 amu^½ Å in mass-weighted distance, and give 0.25 eV to phonons, so the emission peaks at 1.42 eV. Of that relaxation, 0.05 eV is the correction for the cell's size, mostly for the ions' polarisation beyond it. The motion and its forces are only those within the cell. By the forces that set off that motion, the phonons' mean energy is 17 meV. That makes the band 0.15 eV wide at half its height in the cold, and 0.27 eV at 300 K. The two states' parabolas cross 2.0 eV up, which is the classical barrier to capture without light. Any error in HSE06's gap passes into these energies. Stiff modes rule the phonons' mean energy, and far softer ones the atoms' motion, so that Huang–Rhys factor can't be trusted. This hybrid's light, as it's calculated here, wasn't checked against measurement.", "Spin–orbit coupling is left out, and could move a level in the 6p shell of Pb by half an eV or more, though hardly one in its 6s shell. That near the valence-band top, and at so high a charge, (+2/+1) may not lie in the gap at all, given the error of the correction for the cell's size.", "The search was cut short on the side of more negative charges, so one that isn't counted may be stable near the conduction band."], "on DD-RSH-CAM": ["Our DFT code then relaxed the perfect cell and six of the defect's structures in DD-RSH-CAM, on the same lattice but without dispersion forces. The perfect cell's atoms hardly moved. The valence-band top is the perfect cell's highest level, moved by DD-RSH-CAM's step from its k-point to the true top, and the gap of 2.8 eV is DD-RSH-CAM's by our DFT code. DD-RSH-CAM's share of exact exchange falls from 100% at short range to 13% at long range, which is the inverse of the crystal's electronic permittivity, and is half way between at 0.4 Å.", "At each structure's end our DFT code searched for a lower electronic state, with the net spin free. The atoms were held in that search, so it can miss a state that is lower only once they have moved. For the states that count it found none more than 0.03 eV lower.", "At a charge of −2 the defect was also relaxed from the structure and spin that it has in HSE06, which gave no clearly lower state that it holds tightly.", "With r²SCAN+rVV10, VASP also relaxed the states that are stable or nearly so in a larger supercell, of 128 atoms whose images lie 17.2 Å apart, and corrected them likewise. That changed their energies by +0.01 eV at +2, −0.05 eV at +1, −0.10 eV at 0, −0.07 eV at −1 and +0.15 eV at −2. DD-RSH-CAM wasn't run in that cell, and its energies at those charges are given the same changes. Any other charge takes the change of the nearest one that was repeated.", "As the Fermi level rises through the gap, the defect's charge goes from +2 to +1, then 0, then −1, then −2. (+2/+1) lies 0.39 eV above the valence-band top and 2.41 eV below the conduction-band bottom. (+1/0) lies 0.85 eV above the valence-band top and 1.95 eV below the conduction-band bottom. (0/−1) lies 2.69 eV above the valence-band top and 0.12 eV below the conduction-band bottom. (−1/−2) lies 2.70 eV above the valence-band top and 0.11 eV below the conduction-band bottom.", "Counting from the valence-band top, the study from r²SCAN+rVV10's energies, in HSE06's gap of 2.3 eV, has (+2/+1) at 0.10 eV; (+1/0) at 0.68 eV. That puts (+2/+1) 2.22 eV and (+1/0) 1.65 eV below HSE06's conduction-band bottom.", "At a charge of +2, it has 4 Te at 2.82 Å, where Zn had 4 Te at 2.63 Å. At a charge of +1, with one unpaired electron and 80% of the atoms' spin on four Te and one Pb, it has 4 Te at 2.93 Å, where Zn had 4 Te at 2.63 Å. At a charge of 0, it has 4 Te at 2.97 Å, where Zn had 4 Te at 2.63 Å, and lies 0.4 Å off the site. At a charge of −1, with one unpaired electron and 41% of the atoms' spin on one Pb, it has 4 Te at 2.96 to 3.36 Å and 2 Zn at 3.28 to 3.46 Å, where Zn had 4 Te at 2.63 Å, and lies 1.3 Å off the site, and one Te atom has moved 0.9 Å away from the defect's site. At a charge of −2, it has 2 Zn at 2.69 to 2.96 Å and 3 Te at 2.95 to 3.13 Å, where Zn had 4 Te at 2.63 Å (of which 1 Te is now 3.55 Å away), and lies 1.5 Å off the site, and one Te atom has moved 1.3 Å away from the defect's site.", "The defect's own relaxation in DD-RSH-CAM gained 0.01 eV at +2, 0.02 eV at +1, 0.03 eV at 0, 0.02 eV at −1 and 0.13 eV at −2.", "At a charge of +1 the defect can capture an electron from the conduction-band bottom, which frees 1.95 eV. The atoms then move, by 10.2 amu^½ Å in mass-weighted distance, and give 0.28 eV to phonons, so the emission peaks at 1.68 eV. Of that relaxation, 0.05 eV is the correction for the cell's size, mostly for the ions' polarisation beyond it. The motion and its forces are only those within the cell. By the forces that set off that motion, the phonons' mean energy is 15 meV. That makes the band 0.15 eV wide at half its height in the cold, and 0.29 eV at 300 K. The two states' parabolas cross 2.5 eV up, which is the classical barrier to capture without light. Any error in DD-RSH-CAM's gap passes into these energies. Stiff modes rule the phonons' mean energy, and far softer ones the atoms' motion, so that Huang–Rhys factor can't be trusted. This hybrid's light, as it's calculated here, wasn't checked against measurement.", "Spin–orbit coupling is left out, and could move a level in the 6p shell of Pb by half an eV or more, though hardly one in its 6s shell. That near the conduction-band bottom, and at so high a charge, (−1/−2) may not lie in the gap at all, given the error of the correction for the cell's size. The search stops at a charge of −2, though the defect may have room for more electrons. So a level may be missing where the Fermi level is high. Runs beyond it were made, but some didn't settle or moved atoms too far out for this cell.", "The charge −1 is stable by only 0.01 eV, which is within this method's error, so it may not be stable at all."]}, "run_times": ["HSE06 single point, with a search for lower states, in our DFT code, 2 runs (54 atoms): 81 to 269 s each on 8 vCPUs (AMD EPYC).", "HSE06 relaxation, with a search for lower states, in our DFT code, 8 runs (54 atoms): 138 to 1,244 s each on 8 vCPUs (AMD EPYC, Intel Xeon).", "HSE06 band edges of the host in our DFT code (2 atoms): 6 s on 16 vCPUs (AMD EPYC).", "DD-RSH-CAM single point, with a search for lower states, in our DFT code, 2 runs (54 atoms): 103 to 371 s each on 8 vCPUs (AMD EPYC).", "DD-RSH-CAM relaxation, with a search for lower states, in our DFT code, 8 runs (54 atoms): 108 to 2,090 s each on 8 vCPUs (AMD EPYC, Intel Xeon).", "DD-RSH-CAM band edges of the host in our DFT code (2 atoms): 7 s on 16 vCPUs (AMD EPYC).", "HSE06 single point of a reference in our DFT code, 2 runs (1 to 2 atoms): 15 s each on 8 vCPUs (AMD EPYC).", "r²SCAN+rVV10 single point, with a search for lower states, in our DFT code, 4 runs (54 atoms): 44 to 103 s each on 8 vCPUs (AMD EPYC).", "r²SCAN+rVV10 single point of a reference in our DFT code, 2 runs (1 to 2 atoms): 3 to 6 s each on 8 vCPUs (AMD EPYC).", "G₀W₀ of the host in our DFT code (2 atoms): 7 s on 16 vCPUs (AMD EPYC).", "G₀W₀ of a doped supercell in our DFT code, 2 runs (54 atoms): 72 to 234 s each on 16 vCPUs (AMD EPYC, Intel Xeon)."]}